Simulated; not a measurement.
{"formula": "Li3Bi2PuSe6", "space_group": "C2/m", "property": "effective masses", "method": {"name": "r²SCAN without spin–orbit coupling or phonons, as the bare bands' conductivity masses, averaged over each edge's carriers at 300 K", "program": "The DFT code and BoltzTraP2 26.3.1"}, "notes": ["A carrier's mass is the harmonic mean over directions.", "The distance to the next band is the least at one k-point, among the states within 0.1 eV of the edge.", "The masses are averaged over magnetic domains.", "The moments are held in their order, which a real crystal may have lost at 300 K. Another order, even of nearly the same energy, can halve or double a heavy mass.", "Values are capped at 50 mₑ. A heavier mass is only rough, and the interpolation's noise can make it far too light.", "In reality an actinide's 5f bands are much changed by spin–orbit coupling and by correlation, which are left out, so the figures for any edge that is made of them are only a rough guide.", "The remaining notes are on the crystal's structure and ground state.", "A partly filled 5f shell has several states in r²SCAN, and a calculation can end in one that is up to 0.1 eV per atom above the lowest, with another gap and another ranking of the magnetic orders.", "r²SCAN puts the filled 5f levels of plutonium too high and the empty ones too low, so the real gap may be much wider than r²SCAN's.", "The ground state's band edges weren't searched for again with spin–orbit coupling, so its gap with that may be too wide. The ground state's two gaps alone don't show whether spin–orbit coupling has inverted the bands.", "With spin–orbit coupling a gap in r²SCAN is usually too narrow, unless the bands are inverted, so it needn't be nearer the real one than the gap without.", "r²SCAN can choose the wrong magnetic order, or give one to a crystal that really has none."], "caution": "Some of these results are doubtful; see the notes after them.", "structure": {"cell": {"a": 7.165, "b": 12.428, "c": 6.999, "beta": 109.74}, "sites": [["Li", "2a", 0, 0, 0], ["Li", "4g", 0, 0.3198, 0], ["Bi", "4h", 0, 0.1651, 0.5], ["Pu", "2d", 0, 0.5, 0.5], ["Se", "4i", 0.2531, 0, 0.7601], ["Se", "8j", 0.2474, 0.1664, 0.2396]], "relaxed_in": "r²SCAN", "starting_structure": "a calculated one from the Alexandria database"}, "values": {"electron_mass_mₑ": 13, "electron_masses_by_direction_mₑ": {"along b": 9.0, "along a": 10, "normal to the ab plane": 49}, "electron_density_of_states_mass_mₑ": 12, "effective_density_of_conduction_states_at_300_K_per_cm3": 1e+21, "distance_to_the_next_conduction_band_of_its_spin_eV": 0.0, "hole_mass_mₑ": "over 50", "hole_masses_by_direction_mₑ": {"along b": "over 50", "at 11° from a": "over 50", "at 11° from the normal to the ab plane": "over 50"}, "hole_density_of_states_mass_mₑ": 21, "effective_density_of_valence_states_at_300_K_per_cm3": 2.5e+21, "distance_to_the_next_valence_band_of_its_spin_eV": 0.09}, "ground_state": {"method": "r²SCAN", "program": "dft", "energy_above_hull_meV_per_atom": 0, "magnetic_order": "antiferromagnetic"}, "notes_on_the_results": {"notes": ["Holes: 260 mₑ along b, 360 at 11° from a and 1400 at 11° from the normal to the ab plane, with a harmonic mean of 410. Their density-of-states mass, with all bands and valleys, is 21.3 mₑ. At the edge's own wavevector, the next band of its spin lies 0.21 eV lower. Among the states within 0.1 eV of the edge, that vertical distance falls to about 0.09 eV.", "The gap of these bands, 1.02 eV, is well under HSE06's, 2.18, so their edges may be other states than the real ones, or have other shapes.", "The magnetic cell is twice as large as the crystal's primitive cell. That folds the bands, so the next band can be the same one, brought from another wavevector.", "The remaining notes are on the crystal's structure and ground state.", "The ground state's moments on plutonium are the spins alone, without the orbital moments that spin–orbit coupling brings. The real moments on plutonium, and their order, may be quite different, or they may vanish.", "In its magnetic order, a distortion shifts atoms by up to 0.01 Å, which is averaged out in the structure that is given."], "on_the_method": {"known_error": "We have no test on magnets or on bands as narrow as its electrons' and holes', whose masses depend strongly on the functional, and whose real carriers often hop as small polarons."}}, "run_times": {"this_property": ["r²SCAN single point with band energies, 6 runs (24 atoms, 96 k-points, spin-polarised): from 6.4 min (bands at 51 k-points) to 16 min (bands at 320 k-points) on 16 vCPUs (Intel Xeon), summing to 66 min.", "BoltzTraP2, band interpolation and Boltzmann transport (24 atoms, 14 bands, 286 irreducible k-points): 6 s on 4 vCPUs (AMD EPYC).", "Together these used 18 vCPU-hours."]}}